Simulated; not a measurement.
{"formula": "RbSmSe2", "space_group": "R-3m", "property": "Seebeck coefficient against doping and temperature", "of": {"carriers": "electrons"}, "method": {"name": "Boltzmann equation at a constant relaxation time, on HSE06's bands without spin–orbit coupling, as our own script fitted them to its levels and r²SCAN's", "program": "Our DFT code and BoltzTraP2 26.3.1", "known_error": "In our only tests with gaps over 1 eV in r²SCAN, on three oxides and TiCoSb, whose gaps reach 2.2 eV, it fell short of all 14 measured coefficients, typically by a third. Those tests were with spin–orbit coupling."}, "notes": ["BoltzTraP2 interpolated the bands from 314 k-points that symmetry leaves distinct, and misses further points near the edges by about 1 meV.", "Each mass is that of one parabolic band with as many electrons and the same conductivity or Seebeck coefficient.", "The values without an axis are for grains of all orientations side by side.", "While one sign of carrier conducts, the coefficient depends on how the relaxation time changes with energy, and not on its length. The second set of values has scattering in proportion to the density of states, which in doped crystals missed measurements by more, nearly always falling short, and sometimes had the wrong sign.", "The highest power factor is sought among the dopings of 10¹⁷ to 10²¹ per cm³ that give the coefficient the carriers' own sign, and leave the Fermi level within 0.5 eV of the gap.", "Doping only moves the Fermi level in the static crystal's bands, which is crude at 10²¹ per cm³. Phonon drag and polarons are left out, and whether the crystal can be so doped or so heated isn't calculated.", "The remaining notes are on the crystal's structure and ground state.", "Sm is calculated as trivalent, with its 4f electrons held in the core, so their moment and levels are left out. Its PAW file is pslibrary's, regenerated with an added f projector that was set by agreement with VASP.", "Sm's empty 4f level may really lie below the conduction band, and narrow the gap.", "The gap in r²SCAN+rVV10 is usually too narrow, unless a real 4f level lies inside it."], "caution": "Some of these results are doubtful; see the notes after them.", "structure": {"cell": {"a": 4.277, "c": 23.718}, "sites": [["Rb", "3a", 0, 0, 0], ["Sm", "3b", 0, 0, 0.5], ["Se", "6c", 0, 0, 0.2337]], "relaxed_in": "r²SCAN+rVV10", "starting_structure": "a measured one from the Crystallography Open Database"}, "values": {"net_doping_per_cm3": [1e+18, 1e+19, 1e+20, 1e+21], "seebeck_coefficient_microvolt_per_K": {"300 K": [-526, -329, -149, -41], "600 K": [-618, -420, -228, -80], "900 K": [-673, -475, -280, -113]}, "seebeck_coefficient_with_scattering_by_density_of_states_microvolt_per_K": {"300 K": [-474, -280, -110, -19], "600 K": [-565, -368, -180, -41], "900 K": [-617, -419, -226, -67]}, "seebeck_coefficient_by_axis_microvolt_per_K": {"a": {"300 K": [-527, -330, -150, -43], "600 K": [-620, -422, -231, -84], "900 K": [-677, -479, -285, -120]}, "c": {"300 K": [-523, -327, -146, -34], "600 K": [-610, -412, -220, -63], "900 K": [-657, -459, -264, -86]}}, "conductivity_over_relaxation_time_1e18_per_ohm_m_s": {"300 K": [0.056, 0.55, 5.4, 48], "600 K": [0.053, 0.53, 5.2, 47], "900 K": [0.051, 0.5, 5.0, 45]}, "conductivity_over_relaxation_time_by_axis_1e18_per_ohm_m_s": {"a": {"300 K": [0.063, 0.63, 6.2, 57], "600 K": [0.061, 0.61, 6.0, 56], "900 K": [0.059, 0.59, 5.8, 55]}, "c": {"300 K": [0.04, 0.4, 3.9, 31], "600 K": [0.037, 0.37, 3.6, 29], "900 K": [0.034, 0.34, 3.3, 26]}}, "fermi_level_above_the_conduction_band_bottom_eV": {"300 K": [-0.09, -0.03, 0.05, 0.26], "600 K": [-0.24, -0.12, 0.01, 0.25], "900 K": [-0.41, -0.23, -0.04, 0.23]}, "conductivity_mass_in_electron_masses": {"300 K": [0.51, 0.51, 0.52, 0.59], "600 K": [0.53, 0.53, 0.54, 0.6], "900 K": [0.56, 0.56, 0.56, 0.62]}, "seebeck_mass_in_electron_masses": {"300 K": [1.3, 1.3, 1.3, 1.4], "600 K": [1.3, 1.3, 1.3, 1.4], "900 K": [1.3, 1.3, 1.3, 1.4]}, "highest_power_factor_over_relaxation_time_1e10_W_per_m_K2_s": {"300 K": 12, "600 K": 33, "900 K": 59}, "doping_at_that_power_factor_per_cm3": {"300 K": 1e+20, "600 K": 4e+20, "900 K": 7e+20}, "seebeck_coefficient_at_that_power_factor_microvolt_per_K": {"300 K": -133, "600 K": -134, "900 K": -136}, "gap_of_these_bands_eV": 2.66}, "ground_state": {"method": "r²SCAN+rVV10", "program": "our DFT code", "energy_above_hull_meV_per_atom": 0, "magnetic_order_without_4f_moments": "none"}, "notes_on_the_results": {"notes": ["The bands are r²SCAN's, corrected by a fit to HSE06's own levels at 56 k-points. Near the edges the fit misses a point that is left out of it by about 1 meV, on average.", "The bands have a gap of 2.66 eV, against a gap of 2.22 eV in r²SCAN. The 4f electrons of Sm are held in the core. That leaves out their moments, which would scatter the carriers, and their levels, which may lie in the gap and trap them.", "Within 0.3 eV of their bottom, the conduction bands have minima at the zone-boundary point k = (0, 0.5, 1) (3 valleys). Here k is in the reciprocal axes of the conventional cell. Valleys with a barrier of under 15 meV between them count as one.", "These bands leave out spin–orbit coupling, which our DFT code can't give with the PAW files that we made to hold 4f in the core. It would change the coefficient wherever it splits or moves a band's edge. In VASP's r²SCAN, the bands have a gap of 2.07 eV with it, and a gap of 2.23 eV without."]}, "run_times": {"this_property": ["Our DFT code, r²SCAN single point, 2 runs (4 atoms): 6 s (81 k-points) and 9 s (392 k-points) on 4 vCPUs (AMD EPYC).", "Our DFT code, r²SCAN single point with band energies, 7 runs (4 atoms, 81 k-points): from 5 s (bands at 8 k-points) to 17 s (bands at 156 k-points) on 4 vCPUs (AMD EPYC), summing to 60 s.", "Gaussian-process model of a hybrid's correction to the bands, 3 runs: 2 s each on 4 vCPUs (AMD EPYC), summing to 6 s.", "Our DFT code, HSE06 single point with band energies, 2 runs (4 atoms, 49 k-points, light settings): 71 s (bands at 20 k-points) and 1.8 min (bands at 28 k-points) on 16 vCPUs (AMD EPYC).", "BoltzTraP2, band interpolation and Boltzmann transport (4 atoms, 4 bands, 314 irreducible k-points): 7 s on 4 vCPUs (AMD EPYC).", "BoltzTraP2, band interpolation and search for valleys (4 atoms, 4 bands, 314 irreducible k-points): 6 s on 4 vCPUs (AMD EPYC).", "Together these used 53 vCPU-minutes."]}}